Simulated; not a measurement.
{"subject": "SiGe with S on 6.25% of the Ge sites (1.5×10²¹ cm⁻³)", "series": ["Dopants on 6.25% of the Ge sites of SiGe (1.5×10²¹ cm⁻³)", "S on Ge in SiGe"], "host": {"name": "SiGe", "space_group": "F-43m", "conventional_vectors_ang": {"a": [5.547, 0.0, 0.0], "b": [0.0, 5.547, 0.0], "c": [0.0, 0.0, 5.547]}, "about": "Its lattice was relaxed beforehand in our DFT code, with r²SCAN. It's an ordered model of an alloy whose real crystals are usually disordered.", "conduction_edge_at": "0.83 of the way from Γ to X", "valence_edge_at": "Γ"}, "cell": {"about": "One neutral dopant in a periodic cell with the undoped lattice, so the dopants form an ordered array, all of them substitutional, with no pairs, clusters or compensating defects. It doesn't show whether so much can be dissolved, or how much of it would be active in a real sample. In particular, one neutral dopant can't form a negative DX centre by taking another's electron.", "formula": "Ge15Si16S", "nearest_dopants_apart_ang": 9.6, "vectors_ang": [[-5.547, 5.547, 5.547], [5.547, -5.547, 5.547], [5.547, 5.547, -5.547]]}, "structure": {"method": "r²SCAN in VASP 6.6.1 (our patched build), on a k-mesh of 3×3×3, through Γ, with our own optimiser. PBEsol first relaxed 6 starts with no symmetry in a cell of 64 atoms: the dopant on its site, with its neighbours moved out or in, with a bond broken in either of two ways, and shaken. r²SCAN then relaxed the lowest few there, each with the symmetry that it nearly had, and the best once more with no symmetry and a bond stretched. The lowest, and up to three others that might be lower at this concentration, were then relaxed in this cell. A form with less symmetry is taken only if it's lower by about 0.03 eV. In r²SCAN, a dopant whose valence differs from the replaced atom's began with a moment, and unless one is given lost it, or was lower without it. A hybrid's own relaxation, which wasn't run, might trap a carrier that this leaves free.", "known_error": "The search can miss a lower form for a dopant with two or more spare electrons. ", "site": "Ge site, beside 4 Si", "point_group": "-43m", "keeps_the_site's_symmetry": true, "dopant's_move_ang": 0.0, "bonds_ang": ["Si 2.473", "Si 2.473", "Si 2.473", "Si 2.473"], "the_replaced_atom's_bonds_ang": ["Si 2.402", "Si 2.402", "Si 2.402", "Si 2.402"], "atoms_near_the_dopant_ang": ["S 0.000 0.000 0.000", "Si 1.428 -1.428 -1.428", "Si -1.428 -1.428 1.428", "Si -1.428 1.428 -1.428", "Si 1.428 1.428 1.428", "Ge 0.014 -2.773 2.773", "Ge 0.014 2.773 -2.773", "Ge -2.773 0.014 2.773", "Ge 2.773 2.773 -0.014", "Ge 2.773 -0.014 2.773", "Ge -2.773 2.773 0.014", "Ge -0.014 2.773 2.773", "Ge -0.014 -2.773 -2.773", "Ge 2.773 0.014 -2.773", "Ge 2.773 -2.773 0.014", "Ge -2.773 -0.014 -2.773", "Ge -2.773 -2.773 -0.014"]}, "lattice_strain": {"method": "r²SCAN in VASP 6.6.1 (our patched build): the doped cell's stress, less the undoped cell's and corrected for the plane waves' cutoff and the forces left on its atoms, over the host's stiffness. This is the strain that would free the cell, to first order, averaged over the dopant's orientations. It includes the free carriers' own effect. The bands below are at the undoped lattice, and the gap's further change is the undoped host's under this strain, in r²SCAN.", "known_error": "Against measured lattices, for 17 dopants in Si, Ge, diamond, GaAs, GaSb and two oxides, the median error in the strain over the dopants' density was 0.25 Å³, or 9%, with every sign right, which passed our check. In those oxides, Nb's in SrTiO₃ was 1% too large, and Sn's in In₂O₃ 37% too small. It has no layered host.", "mean_linear_strain_percent": -0.027, "linear_strain_over_the_dopants'_density_ang3": -0.18, "gap's_further_change_eV": -0.001}, "bands": {"method": "Each method is a self-consistent run in VASP 6.6.1 (our patched build) on the structure above, with a Gaussian smearing of 0.08 eV and no spin–orbit coupling. Our own script unfolds its orbitals by projecting them on the host's Bloch states. A doped cell's band edge is where most of the weight of the host's edge state has gone, so the dopant's own states may lie in the gap beyond it. Where the dopant splits degenerate states, an edge or valley is the mean of those that fold onto one k-point of the cell. Changes are from the same cell with no dopant, and an edge's own shift is against the mean potential at the cores of the host's atoms beyond the dopant's neighbours. A share on an atom is that of the weight within all the atoms' spheres. Carriers count as free where over half of their orbital (or 35%, if that gives a whole number of them) lies on the host's few states nearest the edge, or nearly all on its nearest dozen, and the edge itself holds some. Two filled orbitals that share one such state evenly count as one. The plane waves reach 330 eV, with the PAW files Ge_GW, S_GW and Si_GW. Levels are from the doped cell's valence edge, and their ranges are over the k-points that were run. The dopant's own are the states with over a quarter of their weight on it, within the energies that were looked at. For these levels, an edge that isn't well defined is taken as the undoped cell's, aligned by the potential at the cores, or, in a cell with no free carriers or partly filled band, as its lowest empty level, if that is higher.", "known_error": "Which of a dopant's carriers are bound, and its own levels, weren't checked against measurements, and one dopant in a cell can't be a mixture of charge states. Mo on 6.25% of In₂O₃'s In sites has no free electrons here in HSE06, though measured Mo-doped films have 2 to 5×10²⁰ cm⁻³. In our tests on F in ZnO and Al in Si, a cutoff of 620 eV with finer grids moved the meta-GGAs' change of gap, Fermi level and mass by at most 1%. For Al in 54 atoms of Si, a finer k-mesh moved HSE06's by 3%, 1% and under 1%. The array's shape matters. For 147 dopants in two shapes of cell, scaled to one concentration, r²SCAN's change of gap differed by a median of 0.012 eV (28% of it), and for one in ten by over 0.04 eV, or more than its own size.", "HSE06, a screened hybrid": {"k_mesh": "2×2×2, shifted off Γ", "spin": "It was run without spin.", "outcome": "The dopant mixes so strongly with the host's conduction band that its electrons are neither clearly free nor clearly bound, so they are given no number, Fermi level or mass.", "undoped_gap_eV": 1.091, "conduction_edge": {"note": "It isn't well defined, since the dopant spreads its weight over levels that lie well apart.", "split_between": [{"shift_eV": -0.441, "weight_percent": 57}, {"shift_eV": 0.219, "weight_percent": 36}]}, "valence_edge": {"shift_eV": -0.195, "weight_kept_percent": 92, "on_the_dopant_percent": 2.6}, "gap_between_the_cell's_filled_and_empty_bands_at_the_k_points_run_eV": 0.07, "next_valleys": [{"band": "conduction", "at": "L", "from_the_edge_when_undoped_eV": 0.426, "change_eV": null}], "impurity_bands_in_the_gap": [{"range_at_its_few_k_points_eV": [0.53, 1.28], "on_the_dopant_percent": 12, "on_its_neighbours_percent": 32, "can_hold_electrons": 2}], "energies_looked_at_eV": [-1.1, 3.1], "notes": ["Its k-mesh is too coarse to give a wide band's mean level or filling, and may part one such band into several entries."]}, "r²SCAN, a meta-GGA": {"k_mesh": "6×6×6, shifted off Γ", "spin": "It was run without spin.", "outcome": "The dopant mixes so strongly with the host's conduction band that its electrons are neither clearly free nor clearly bound, so they are given no number, Fermi level or mass.", "undoped_gap_eV": 0.774, "conduction_edge": {"note": "It isn't well defined, since the dopant spreads its weight over levels that lie well apart.", "split_between": [{"shift_eV": -0.323, "weight_percent": 63}, {"shift_eV": 0.256, "weight_percent": 30}]}, "valence_edge": {"shift_eV": -0.196, "weight_kept_percent": 91, "on_the_dopant_percent": 2.9}, "gap_between_the_cell's_filled_and_empty_bands_at_the_k_points_run_eV": 0.004, "next_valleys": [{"band": "conduction", "at": "L", "from_the_edge_when_undoped_eV": 0.421, "change_eV": null}], "impurity_bands_in_the_gap": [{"mean_eV": 0.85, "range_eV": [0.37, 1.05], "filled_percent": 96, "on_the_dopant_percent": 15, "on_its_neighbours_percent": 36, "can_hold_electrons": 2}], "energies_looked_at_eV": [-1.1, 2.8]}, "TASK, a meta-GGA made for band gaps": {"k_mesh": "6×6×6, shifted off Γ", "spin": "It was run without spin.", "outcome": "The dopant mixes so strongly with the host's conduction band that its electrons are neither clearly free nor clearly bound, so they are given no number, Fermi level or mass.", "undoped_gap_eV": 1.105, "conduction_edge": {"note": "It isn't well defined, since the dopant spreads its weight over levels that lie well apart.", "split_between": [{"shift_eV": -0.415, "weight_percent": 58}, {"shift_eV": 0.24, "weight_percent": 36}]}, "valence_edge": {"shift_eV": -0.213, "weight_kept_percent": 92, "on_the_dopant_percent": 2.9}, "gap_between_the_cell's_filled_and_empty_bands_at_the_k_points_run_eV": 0.063, "next_valleys": [{"band": "conduction", "at": "L", "from_the_edge_when_undoped_eV": 0.541, "change_eV": null}], "impurity_bands_in_the_gap": [{"mean_eV": 1.13, "range_eV": [0.62, 1.32], "filled_percent": 98, "on_the_dopant_percent": 16, "on_its_neighbours_percent": 37, "can_hold_electrons": 2}], "energies_looked_at_eV": [-0.8, 3.1]}, "LAK, a meta-GGA made for gaps and bonding": {"k_mesh": "6×6×6, shifted off Γ", "spin": "It was run without spin.", "outcome": "The dopant mixes so strongly with the host's conduction band that its electrons are neither clearly free nor clearly bound, so they are given no number, Fermi level or mass.", "undoped_gap_eV": 1.112, "conduction_edge": {"note": "It isn't well defined, since the dopant spreads its weight over levels that lie well apart.", "split_between": [{"shift_eV": -0.375, "weight_percent": 57}, {"shift_eV": 0.214, "weight_percent": 34}]}, "valence_edge": {"shift_eV": -0.193, "weight_kept_percent": 92, "on_the_dopant_percent": 2.6}, "gap_between_the_cell's_filled_and_empty_bands_at_the_k_points_run_eV": 0.104, "next_valleys": [{"band": "conduction", "at": "L", "from_the_edge_when_undoped_eV": 0.45, "change_eV": null}], "impurity_bands_in_the_gap": [{"mean_eV": 1.1, "range_eV": [0.67, 1.29], "filled_percent": 98, "on_the_dopant_percent": 15, "on_its_neighbours_percent": 38, "can_hold_electrons": 2}], "energies_looked_at_eV": [-1.1, 3.1]}}, "run_times": ["PBEsol relaxation of a doped cell in VASP, 6 runs (64 atoms): 195 to 522 s each on 8 vCPUs (AMD EPYC, Intel Xeon).", "r²SCAN relaxation of a doped cell in VASP, 3 runs (64 atoms): 572 to 2,521 s each on 16 vCPUs (Intel Xeon).", "r²SCAN relaxation of a doped cell in VASP (64 atoms): 961 s on 32 vCPUs (AMD EPYC).", "r²SCAN relaxation of a doped cell in VASP, 2 runs (32 atoms): 214 to 2,375 s each on 8 vCPUs (AMD EPYC, Intel Xeon).", "r²SCAN bands of the doped cell in VASP (32 atoms): 365 s on 8 vCPUs (AMD EPYC).", "r²SCAN stress of the doped cell in VASP (32 atoms): 369 s on 8 vCPUs (AMD EPYC).", "r²SCAN stress of the undoped cell in VASP (32 atoms): 295 s on 8 vCPUs (AMD EPYC).", "r²SCAN bands of the undoped cell in VASP (32 atoms): 483 s on 8 vCPUs (AMD EPYC).", "TASK bands of the doped cell in VASP (32 atoms): 523 s on 8 vCPUs (AMD EPYC).", "TASK bands of the undoped cell in VASP (32 atoms): 493 s on 8 vCPUs (AMD EPYC).", "LAK bands of the doped cell in VASP (32 atoms): 404 s on 8 vCPUs (AMD EPYC).", "LAK bands of the undoped cell in VASP (32 atoms): 402 s on 8 vCPUs (AMD EPYC).", "HSE06 bands of the doped cell in VASP (32 atoms): 664 s on 16 vCPUs (AMD EPYC).", "HSE06 bands of the undoped cell in VASP (32 atoms): 517 s on 16 vCPUs (AMD EPYC).", "HSE06 bands of the undoped cell with carriers in a uniform background in VASP (32 atoms): 551 s on 16 vCPUs (AMD EPYC)."]}